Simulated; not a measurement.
{"formula": "Sr2Rh2Ir", "space_group": "Immm", "property": "altermagnetism and spin splitting", "method": {"name": "r²SCAN", "program": "dft", "known_error": "Its classing of a given order agreed with a second analysis for all 137 antiferromagnets in our tests, so it is as sure as the calculated order and structure."}, "notes": ["These values belong to the calculated collinear order, which may well not be the real one, and another order would have others.", "In the calculated order, spins are parallel out to 4.51 Å, and opposed in all of the Ir–Rh pairs at 4.95 Å and in none of the Rh–Rh pairs at 5.16 Å. The real crystal's pattern can be another.", "The values leave out spin–orbit coupling.", "The remaining notes are on the crystal's structure and ground state.", "The magnetic orders were compared without spin–orbit coupling, which is strong on Rh, and can change which is lowest.", "r²SCAN can give a metal moments that are too large, or that the real one lacks, and can choose the wrong order."], "caution": "The crystal's structure or ground state is in some doubt; see the notes after the results.", "values": {"is_altermagnet": false, "largest_spin_moment_within_a_sphere_μB": 0.53}, "structure": {"cell": {"a": 4.506, "b": 5.189, "c": 9.582}, "sites": [["Sr", "4i", 0, 0, 0.3039], ["Rh", "4g", 0, 0.2569, 0], ["Ir", "2b", 0, 0.5, 0.5]], "relaxed_in": "r²SCAN", "starting_structure": "a calculated one from the Alexandria database"}, "ground_state": {"method": "r²SCAN", "program": "dft", "energy_above_hull_meV_per_atom": 37, "magnetic_order": "antiferromagnetic", "kind_of_order_is_decided_in_this_method": false}, "notes_on_the_results": {"notes": ["It isn't an altermagnet, since a translation takes one spin's atoms to the other's, which makes the two spins' bands the same at every k-point. None of the orders that were searched is one.", "The remaining notes are on the crystal's structure and ground state.", "The magnetic order is undecided, since the lowest states are too close to rank with confidence."]}}